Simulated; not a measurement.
{"formula": "BaMn2As2", "space_group": "I4/mmm", "property": "cell", "units": {"volume": "Å³ per atom", "a": "Å", "c": "Å"}, "notes": ["A calculated cell leaves out zero-point and thermal expansion, unless its method names them.", "The starting structure is a calculated one from the Materials Project, with 5 atoms in the primitive cell.", "The ground states with a U are in PBE+U (U = 3.9 eV on Mn).", "Each ground state has the lowest of a few collinear magnetic orders, which needn't be the real crystal's.", "A method without structure_from relaxed the crystal itself. Its time sums all of its runs on this crystal, with any search of magnetic orders. A method with structure_from starts from that ground state, whose runs its time leaves out, and so does one with relaxed_again_from, which then relaxes the crystal by its own method. Runs on elements and free atoms, which many crystals share, are mostly left out too. Machines differ, so like runs' times can differ severalfold. K-points are counted before symmetry."], "calculated": {"the local density approximation": [{"method": "LDA", "program": "our DFT code", "values": {"volume": 18.77, "a": 3.79, "c": 13.073}, "magnetic_order": "ferromagnetic, undecided", "vCPU_hours": 0.64, "longest_run": "Our DFT code, LDA single point with band energies (5 atoms, 972 k-points, bands at 210 k-points, spin-polarised): 36 s on 4 vCPUs (AMD EPYC)"}], "GGAs": [{"method": "AM05", "program": "VASP 6.6.1", "values": {"volume": 20.95, "a": 4.009, "c": 13.032}, "magnetic_order": "antiferromagnetic"}, {"method": "BLYP", "program": "our DFT code", "values": {"volume": 24.02, "a": 4.185, "c": 13.716}, "magnetic_order": "antiferromagnetic", "vCPU_hours": 1.3, "longest_run": "Our DFT code, BLYP single point (20 atoms, 98 k-points, spin-polarised, light settings): 36 s on 4 vCPUs (AMD EPYC)"}, {"method": "PBE", "program": "VASP 6.6.1", "values": {"volume": 22.42, "a": 4.103, "c": 13.316}, "magnetic_order": "antiferromagnetic"}, {"method": "PBE", "program": "our DFT code", "values": {"volume": 22.39, "a": 4.099, "c": 13.324}, "magnetic_order": "antiferromagnetic", "vCPU_hours": 0.94, "longest_run": "Our DFT code, PBE relaxation (20 atoms, 98 k-points, spin-polarised, 6 steps): 51 s on 16 vCPUs (AMD EPYC)"}, {"method": "PBEsol", "program": "our DFT code", "values": {"volume": 20.88, "a": 4.005, "c": 13.018}, "magnetic_order": "antiferromagnetic", "vCPU_hours": 1.0, "longest_run": "Our DFT code, PBEsol single point (20 atoms, 256 k-points, spin-polarised): 36 s on 16 vCPUs (AMD EPYC)"}, {"method": "PBEsol", "program": "VASP 6.6.1", "values": {"volume": 20.9, "a": 4.006, "c": 13.026}, "magnetic_order": "antiferromagnetic"}, {"method": "revPBE", "program": "our DFT code", "values": {"volume": 23.26, "a": 4.153, "c": 13.485}, "magnetic_order": "antiferromagnetic", "vCPU_hours": 1.3, "longest_run": "Our DFT code, revPBE relaxation (20 atoms, 120 k-points, spin-polarised, 6 steps): 84 s on 16 vCPUs (Intel Xeon)"}, {"method": "RPBE", "program": "our DFT code", "values": {"volume": 23.58, "a": 4.172, "c": 13.545}, "magnetic_order": "antiferromagnetic", "vCPU_hours": 1.4, "longest_run": "Our DFT code, RPBE relaxation (20 atoms, 50 k-points, spin-polarised, 7 steps): 38 s on 16 vCPUs (Intel Xeon)"}], "GGAs with dispersion forces": [{"method": "BEEF-vdW", "program": "VASP 6.6.1", "values": {"volume": 23.33, "a": 4.158, "c": 13.498}, "magnetic_order": "antiferromagnetic"}, {"method": "optB86b-vdW", "program": "VASP 6.6.1", "values": {"volume": 21.63, "a": 4.052, "c": 13.173}, "magnetic_order": "antiferromagnetic"}, {"method": "optB88-vdW", "program": "VASP 6.6.1", "values": {"volume": 22.16, "a": 4.083, "c": 13.294}, "magnetic_order": "antiferromagnetic"}, {"method": "PBE+D3", "program": "our DFT code", "values": {"volume": 21.31, "a": 4.035, "c": 13.089}, "magnetic_order": "antiferromagnetic", "vCPU_hours": 0.94, "longest_run": "Our DFT code, PBE+D3 single point with band energies (5 atoms, 1,024 k-points, bands at 185 k-points, spin-polarised): 40 s on 4 vCPUs (AMD EPYC)"}, {"method": "rev-vdW-DF2", "program": "VASP 6.6.1", "values": {"volume": 21.72, "a": 4.057, "c": 13.199}, "magnetic_order": "antiferromagnetic"}, {"method": "revPBE+D3", "program": "our DFT code", "values": {"volume": 21.18, "a": 4.026, "c": 13.064}, "magnetic_order": "antiferromagnetic", "vCPU_hours": 1.0, "longest_run": "Our DFT code, revPBE+D3 single point with band energies (5 atoms, 864 k-points, bands at 628 k-points, spin-polarised): 53 s on 16 vCPUs (AMD EPYC)"}, {"method": "rVV10", "program": "VASP 6.6.1", "values": {"volume": 22.53, "a": 4.095, "c": 13.431}, "magnetic_order": "antiferromagnetic"}, {"method": "vdW-DF-cx", "program": "VASP 6.6.1", "values": {"volume": 21.25, "a": 4.03, "c": 13.087}, "magnetic_order": "antiferromagnetic"}, {"method": "vdW-DF2", "program": "VASP 6.6.1", "values": {"volume": 24.58, "a": 4.208, "c": 13.882}, "magnetic_order": "antiferromagnetic"}, {"method": "vdW-DF3-opt2", "program": "VASP 6.6.1", "values": {"volume": 21.55, "a": 4.045, "c": 13.167}, "magnetic_order": "antiferromagnetic"}], "meta-GGAs": [{"method": "LAK", "program": "VASP 6.6.1", "values": {"volume": 24.66, "a": 4.232, "c": 13.769}, "magnetic_order": "antiferromagnetic"}, {"method": "MS2", "program": "VASP 6.6.1", "values": {"volume": 22.48, "a": 4.108, "c": 13.32}, "magnetic_order": "antiferromagnetic"}, {"method": "revTPSS", "program": "VASP 6.6.1", "values": {"volume": 21.83, "a": 4.061, "c": 13.239}, "magnetic_order": "antiferromagnetic"}, {"method": "r²SCAN", "program": "our DFT code", "values": {"volume": 23.37, "a": 4.162, "c": 13.491}, "magnetic_order": "antiferromagnetic", "vCPU_hours": 0.35, "longest_run": "Our DFT code, r²SCAN single point with band energies (5 atoms, 400 k-points, bands at 112 k-points, spin-polarised): 33 s on 4 vCPUs (AMD EPYC)"}, {"method": "r²SCAN", "program": "VASP 6.6.1", "values": {"volume": 23.4, "a": 4.167, "c": 13.478}, "magnetic_order": "antiferromagnetic"}, {"method": "r²SCAN", "program": "ABINIT 10.8.3", "values": {"volume": 23.55, "a": 4.176, "c": 13.508}, "magnetic_order": "antiferromagnetic"}, {"method": "r²SCAN+D3", "program": "our DFT code", "values": {"volume": 22.88, "a": 4.135, "c": 13.382}, "magnetic_order": "antiferromagnetic", "vCPU_hours": 0.47, "longest_run": "Our DFT code, r²SCAN+D3 single point with band energies (5 atoms, 400 k-points, bands at 112 k-points, spin-polarised): 49 s on 4 vCPUs (AMD EPYC)"}, {"method": "r²SCAN+D4", "program": "our DFT code", "values": {"volume": 23.06, "a": 4.145, "c": 13.423}, "magnetic_order": "antiferromagnetic", "vCPU_hours": 0.4, "longest_run": "Our DFT code, r²SCAN+D4 single point with band energies (5 atoms, 400 k-points, bands at 112 k-points, spin-polarised): 36 s on 4 vCPUs (AMD EPYC)"}, {"method": "r²SCAN+rVV10", "program": "our DFT code", "values": {"volume": 22.92, "a": 4.138, "c": 13.383}, "magnetic_order": "antiferromagnetic", "vCPU_hours": 0.6, "longest_run": "Our DFT code, r²SCAN+rVV10 relaxation (5 atoms, 147 k-points, spin-polarised, 6 steps): 32 s on 4 vCPUs (AMD EPYC)"}, {"method": "SCAN", "program": "VASP 6.6.1", "values": {"volume": 22.97, "a": 4.137, "c": 13.424}, "magnetic_order": "antiferromagnetic"}], "functionals with a Hubbard U": [{"method": "PBE+U", "program": "our DFT code", "values": {"volume": 25.1, "a": 4.28, "c": 13.703}, "magnetic_order": "antiferromagnetic", "vCPU_hours": 0.32, "longest_run": "Our DFT code, PBE+U single point with band energies (5 atoms, 288 k-points, bands at 112 k-points, spin-polarised): 41 s on 4 vCPUs (AMD EPYC)"}], "hybrid functionals": [{"method": "B3LYP", "program": "our DFT code", "values": {"volume": 25.19, "a": 4.26, "c": 13.882}, "magnetic_order": "antiferromagnetic", "vCPU_hours": 3.1, "longest_run": "Our DFT code, B3LYP relaxation (5 atoms, 75 k-points, spin-polarised, 4 steps): 3.6 min on 16 vCPUs (Intel Xeon)"}, {"method": "HSE06", "program": "our DFT code", "values": {"volume": 24.16, "a": 4.219, "c": 13.568}, "magnetic_order": "antiferromagnetic", "vCPU_hours": 2.7, "longest_run": "Our DFT code, HSE06 relaxation (5 atoms, 75 k-points, spin-polarised, 5 steps): 1.8 min on 16 vCPUs (Intel Xeon)"}, {"method": "HSE06+D3", "program": "our DFT code", "values": {"volume": 22.76, "a": 4.143, "c": 13.258}, "magnetic_order": "antiferromagnetic", "vCPU_hours": 2.5, "longest_run": "Our DFT code, HSE06+D3 relaxation (5 atoms, 75 k-points, spin-polarised, 4 steps): 1.7 min on 16 vCPUs (AMD EPYC)"}, {"method": "HSEsol", "program": "our DFT code", "values": {"volume": 23.17, "a": 4.164, "c": 13.359}, "magnetic_order": "antiferromagnetic", "vCPU_hours": 4.3, "longest_run": "Our DFT code, HSEsol relaxation (5 atoms, 75 k-points, spin-polarised, 6 steps): 5.1 min on 16 vCPUs (Intel Xeon)"}, {"method": "PBE0", "program": "our DFT code", "values": {"volume": 24.15, "a": 4.221, "c": 13.557}, "magnetic_order": "antiferromagnetic", "vCPU_hours": 3.0, "longest_run": "Our DFT code, PBE0 relaxation (5 atoms, 75 k-points, spin-polarised, 4 steps): 2.5 min on 16 vCPUs (AMD EPYC)"}, {"method": "r²SCAN0", "program": "our DFT code", "values": {"volume": 24.47, "a": 4.232, "c": 13.658}, "magnetic_order": "antiferromagnetic", "vCPU_hours": 2.7, "longest_run": "Our DFT code, r²SCAN0 single point (5 atoms, 75 k-points, spin-polarised): 82 s on 16 vCPUs (AMD EPYC)"}, {"method": "r²SCANh", "program": "our DFT code", "values": {"volume": 23.91, "a": 4.199, "c": 13.562}, "magnetic_order": "antiferromagnetic", "vCPU_hours": 3.3, "longest_run": "Our DFT code, r²SCANh relaxation (5 atoms, 75 k-points, spin-polarised, 4 steps): 2.7 min on 16 vCPUs (AMD EPYC)"}]}, "without_a_value": [{"methods": ["r²SCAN-L in VASP"], "why": "Our set-up doesn't run it."}, {"methods": ["OFR2 in VASP"], "why": "Our set-up doesn't run it."}]}